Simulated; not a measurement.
{"formula": "Sc3Pd4Sn", "space_group": "P4/mmm", "property": "orbital make-up of the electronic states", "method": {"name": "r²SCAN, with Löwdin's projections of the states", "program": "our DFT code", "known_error": "In our tests on 61 crystals, our DFT code and VASP agreed within 0.05 eV on a centre and 1 point on a share nine times in ten, but another choice of orbitals often changes a share by 10 to 60% of itself, and typically moves a centre by 0.1 eV, or by 0.3 for an early metal's d and 0.7 for a metal's p."}, "notes": ["Our DFT code projects the states on free atoms' orbitals, made orthogonal by Löwdin's method, and our own script averages over energy, so counts and shares are approximate.", "A shell's centre is the mean energy of the middle 80% of its filled states, over all its element's atoms, and its marks are the means around their 10% and 90% points. Its count includes its share of the bonds, so a formally empty shell has one too.", "Energies are from the Fermi level, and states are counted down to −12 eV, or −17 for Sc 3d, Sn 5s and Sn 5p. A shell may have gaps between its marks, so its centre is a mean and needn't be a level. Weight in a distant band can pull a mark far out, and the centre too.", "Densities of states are of both spins, and are converged to about 5%, except beside narrow peaks and in dips. Those at the Fermi level are averaged over about 0.1 eV, so beside a steep edge they take in its tail.", "The rest of the states lies in shells that aren't named, such as most elements' outer s, or in no orbital, as between the atoms. Most metals' empty p shells aren't projected on, so their neighbours' counts and shares take in part of that weight.", "The d shell of Sc is wide enough to take in part of the neighbours' states, so its weight in the filled states and at the Fermi level can be too high.", "These states are calculated without spin–orbit coupling, which would split Sn 5p."], "structure": {"cell": {"a": 4.641, "c": 6.594}, "sites": [["Sc", "1a", 0, 0, 0], ["Sc", "1b", 0, 0, 0.5], ["Sc", "1c", 0.5, 0.5, 0], ["Pd", "4i", 0, 0.5, 0.2407], ["Sn", "1d", 0.5, 0.5, 0.5]], "relaxed_in": "r²SCAN", "starting_structure": "a calculated one from the Alexandria database"}, "values": {"filled_shells": {"Sc 3d": {"electrons_per_atom": 1.7, "centre_eV": -2.57, "lower_mark_eV": -4.8, "upper_mark_eV": -0.3}, "Pd 4d": {"electrons_per_atom": 9.3, "centre_eV": -3.63, "lower_mark_eV": -4.7, "upper_mark_eV": -2.3}, "Sn 5s": {"electrons_per_atom": 1.4, "centre_eV": -8.0, "lower_mark_eV": -9.2, "upper_mark_eV": -2.0}, "Sn 5p": {"electrons_per_atom": 3.1, "centre_eV": -3.42, "lower_mark_eV": -5.6, "upper_mark_eV": -0.6}}, "states_at_the_fermi_level_per_eV_per_atom": 0.56, "mean_states_per_eV_per_atom_in_ranges_from_the_fermi_level": {"−1.5 to 0 eV": 0.5, "−0.3 to 0 eV": 0.53, "0 to 0.3 eV": 0.55, "0 to 1.5 eV": 0.84}, "shares_at_the_fermi_level_percent": {"Sc 3d": 45, "Pd 4d": 19, "Sn 5p": 11, "Sn 5s": 1, "the rest": 24}, "states_at_the_fermi_level_per_eV_per_atom_of_its_element": {"Sc 3d": 0.67, "Pd 4d": 0.21, "Sn 5s": 0.039, "Sn 5p": 0.49}}, "ground_state": {"method": "r²SCAN", "program": "our DFT code", "energy_above_hull_meV_per_atom": 38, "magnetic_order": "none"}, "notes_on_the_results": {"notes": ["Within 1.5 eV of the Fermi level the density of states, per eV and atom and averaged over about 0.1 eV, is highest (1.22) at +1.25 eV. Within 1.5 eV of the Fermi level it is lowest (0.39) at −1.20 eV."]}, "run_times": {"this_property": ["Our DFT code, r²SCAN single point with density of states (8 atoms, 384 k-points, 1,960-point k-mesh for the density of states): 13 s on 16 vCPUs (AMD EPYC)."]}}